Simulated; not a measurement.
{"series": "Wet etching by H₂SO₄, with 3 further water molecules: Si–OSiH₃, with F or CH₃ on the centre", "what_changes": "the number of CH₃ groups on the centre", "about": "These values are gathered from the members' own records, and the series may have further members that aren't given here. A pair of members is compared in the methods that have both. The methods disagree on it if two put it in opposite orders, each by more than any stated margin, and it's otherwise too close to tell if one is within that margin. Signs are counted likewise. A percentage is null where the mean size is within the margin. Agreement between methods doesn't show that they're right.", "quantities": [{"quantity": "the free-energy barrier at 25 °C, in kJ/mol, as the largest rise from the separate reactants, their complex or an intermediate", "methods_and_checks": ["Each cluster is a free molecule, whose name gives the bond that breaks after a dash, or as atoms 1 and 2 of its SMILES, and one step's rate isn't a film's etch rate. The functionals' values are def2-TZVPD single points by PySCF 2.15.1, in SMD water unless another continuum is named, on B3LYP-D4's structures, which a learned potential proposed, and with B3LYP-D4's vibrations. Any CCSD(T) is Psi4 1.11's DLPNO, with MP2's correction to the basis limit and ωB97M-V's solvation. The separate reactants are the cluster alone, and the etchant with its waters, each at 1 mol/L but for water, which is pure. Every method's barrier is along the path whose top is the lowest found by ωB97M-V, though it may start from a minimum beside that path, and every method's highest free energy is on that same path, which needn't be the lowest by the other methods. These calculations missed their check against measurements. ωB97M-V's barriers are 13 kJ/mol (17%) off on average for molecules in water, and order 49 of 53 clearly different pairs rightly, but its differences are about as far off as the measured ones are large. Against films' etch rates it's 27 kJ/mol (30%) off for Si, Ge and their compounds, and 44 (54%) too low for metals' oxides. It orders only 24 of 35 clear pairs of films rightly, and wrongly makes nitride faster than silica in dilute HF, and Ge slower than Si in H₂O₂.", "The etchant's parts start together, and the cost of bringing them together from a dilute bath is left out."], "members": [{"member": "SiF₃–OSiH₃", "note": "Associative. Its zero leaves out the coming together of HSO₄⁻ and H₃O⁺ from a dilute bath, whose free energy is +21 kJ/mol by ωB97M-V at 1 mol/L, from three waters round each.", "ωB97M-V": 65.6, "PBE0-D3(BJ)": 68.4, "r²SCAN-D4": 62.9, "LC-ωPBE-D3(BJ)": 69.8, "ωB97M-V in C-PCM": 67.0}, {"member": "Si(CH₃)₃–OSiH₃", "note": "Direct. Its zero leaves out the coming together of HSO₄⁻ and H₃O⁺ from a dilute bath, whose free energy is +21 kJ/mol by ωB97M-V at 1 mol/L, from three waters round each.", "ωB97M-V": 88.1, "PBE0-D3(BJ)": 98.7, "r²SCAN-D4": 100.4, "LC-ωPBE-D3(BJ)": 92.8, "ωB97M-V in C-PCM": 85.3}], "agreement": {"margin": 4.0, "all methods": {"on_each_member's_sign": {"agree": 2, "disagree": 0}, "on_each_pair's_order": {"agree": 1, "disagree": 0}}, "PBE0-D3(BJ) against ωB97M-V": {"on_each_member's_sign": {"agree": 2, "disagree": 0}, "on_each_pair's_order": {"agree": 1, "disagree": 0}, "mean_difference": 6.7, "mean_absolute_difference_as_percent_of_the_mean_size": 8.7, "mean_absolute_difference_in_changes_between_members_as_percent_of_their_mean_size": 34.7}, "r²SCAN-D4 against ωB97M-V": {"on_each_member's_sign": {"agree": 2, "disagree": 0}, "on_each_pair's_order": {"agree": 1, "disagree": 0}, "mean_difference": 4.8, "mean_absolute_difference_as_percent_of_the_mean_size": 9.8, "mean_absolute_difference_in_changes_between_members_as_percent_of_their_mean_size": 66.7}, "LC-ωPBE-D3(BJ) against ωB97M-V": {"on_each_member's_sign": {"agree": 2, "disagree": 0}, "on_each_pair's_order": {"agree": 1, "disagree": 0}, "mean_difference": 4.45, "mean_absolute_difference_as_percent_of_the_mean_size": 5.8, "mean_absolute_difference_in_changes_between_members_as_percent_of_their_mean_size": 2.2}, "ωB97M-V in C-PCM against ωB97M-V": {"on_each_member's_sign": {"agree": 2, "disagree": 0}, "on_each_pair's_order": {"agree": 1, "disagree": 0}, "mean_difference": -0.7, "mean_absolute_difference_as_percent_of_the_mean_size": 2.7, "mean_absolute_difference_in_changes_between_members_as_percent_of_their_mean_size": 18.7}}}, {"quantity": "the path's highest free energy above the separate reactants at 25 °C, in kJ/mol", "methods_and_checks": ["Each cluster is a free molecule, whose name gives the bond that breaks after a dash, or as atoms 1 and 2 of its SMILES, and one step's rate isn't a film's etch rate. The functionals' values are def2-TZVPD single points by PySCF 2.15.1, in SMD water unless another continuum is named, on B3LYP-D4's structures, which a learned potential proposed, and with B3LYP-D4's vibrations. Any CCSD(T) is Psi4 1.11's DLPNO, with MP2's correction to the basis limit and ωB97M-V's solvation. The separate reactants are the cluster alone, and the etchant with its waters, each at 1 mol/L but for water, which is pure. Every method's barrier is along the path whose top is the lowest found by ωB97M-V, though it may start from a minimum beside that path, and every method's highest free energy is on that same path, which needn't be the lowest by the other methods. These calculations missed their check against measurements. ωB97M-V's barriers are 13 kJ/mol (17%) off on average for molecules in water, and order 49 of 53 clearly different pairs rightly, but its differences are about as far off as the measured ones are large. Against films' etch rates it's 27 kJ/mol (30%) off for Si, Ge and their compounds, and 44 (54%) too low for metals' oxides. It orders only 24 of 35 clear pairs of films rightly, and wrongly makes nitride faster than silica in dilute HF, and Ge slower than Si in H₂O₂.", "The etchant's parts start together, and the cost of bringing them together from a dilute bath is left out."], "members": [{"member": "SiF₃–OSiH₃", "ωB97M-V": 65.6, "PBE0-D3(BJ)": 68.4, "r²SCAN-D4": 62.9, "LC-ωPBE-D3(BJ)": 69.8, "ωB97M-V in C-PCM": 67.0}, {"member": "Si(CH₃)₃–OSiH₃", "ωB97M-V": 88.1, "PBE0-D3(BJ)": 98.7, "r²SCAN-D4": 100.4, "LC-ωPBE-D3(BJ)": 92.8, "ωB97M-V in C-PCM": 85.3}], "agreement": {"margin": 4.0, "all methods": {"on_each_member's_sign": {"agree": 2, "disagree": 0}, "on_each_pair's_order": {"agree": 1, "disagree": 0}}, "PBE0-D3(BJ) against ωB97M-V": {"on_each_member's_sign": {"agree": 2, "disagree": 0}, "on_each_pair's_order": {"agree": 1, "disagree": 0}, "mean_difference": 6.7, "mean_absolute_difference_as_percent_of_the_mean_size": 8.7, "mean_absolute_difference_in_changes_between_members_as_percent_of_their_mean_size": 34.7}, "r²SCAN-D4 against ωB97M-V": {"on_each_member's_sign": {"agree": 2, "disagree": 0}, "on_each_pair's_order": {"agree": 1, "disagree": 0}, "mean_difference": 4.8, "mean_absolute_difference_as_percent_of_the_mean_size": 9.8, "mean_absolute_difference_in_changes_between_members_as_percent_of_their_mean_size": 66.7}, "LC-ωPBE-D3(BJ) against ωB97M-V": {"on_each_member's_sign": {"agree": 2, "disagree": 0}, "on_each_pair's_order": {"agree": 1, "disagree": 0}, "mean_difference": 4.45, "mean_absolute_difference_as_percent_of_the_mean_size": 5.8, "mean_absolute_difference_in_changes_between_members_as_percent_of_their_mean_size": 2.2}, "ωB97M-V in C-PCM against ωB97M-V": {"on_each_member's_sign": {"agree": 2, "disagree": 0}, "on_each_pair's_order": {"agree": 1, "disagree": 0}, "mean_difference": -0.7, "mean_absolute_difference_as_percent_of_the_mean_size": 2.7, "mean_absolute_difference_in_changes_between_members_as_percent_of_their_mean_size": 18.7}}}, {"quantity": "the free energy of the whole reaction with the neutral reagent, between separate molecules with no explicit water at 25 °C, in kJ/mol", "methods_and_checks": ["Each cluster is a free molecule, whose name gives the bond that breaks after a dash, or as atoms 1 and 2 of its SMILES, and one step's rate isn't a film's etch rate. The functionals' values are def2-TZVPD single points by PySCF 2.15.1, in SMD water unless another continuum is named, on B3LYP-D4's structures, which a learned potential proposed, and with B3LYP-D4's vibrations. Any CCSD(T) is Psi4 1.11's DLPNO, with MP2's correction to the basis limit and ωB97M-V's solvation. The separate reactants are the cluster alone, and the etchant with its waters, each at 1 mol/L but for water, which is pure.", "Against eight measured equilibria, ωB97M-V's net reactions are 28 kJ/mol (109%) too favourable for the four in which HF replaces a borate's OH, and 6 (47%) off on average for the rest."], "members": [{"member": "SiF₃–OSiH₃", "ωB97M-V": 51.1, "PBE0-D3(BJ)": 51.5, "r²SCAN-D4": 49.2, "LC-ωPBE-D3(BJ)": 52.9, "CCSD(T)": 52.2, "ωB97M-V in C-PCM": 50.3}, {"member": "Si(CH₃)₃–OSiH₃", "ωB97M-V": -4.0, "PBE0-D3(BJ)": -3.1, "r²SCAN-D4": -1.0, "LC-ωPBE-D3(BJ)": -4.8, "CCSD(T)": -2.4, "ωB97M-V in C-PCM": -0.6}], "agreement": {"margin": 4.0, "all methods": {"on_each_member's_sign": {"agree": 1, "disagree": 0, "too_close_to_tell": 1}, "on_each_pair's_order": {"agree": 1, "disagree": 0}}, "PBE0-D3(BJ) against ωB97M-V": {"on_each_member's_sign": {"agree": 1, "disagree": 0, "too_close_to_tell": 1}, "on_each_pair's_order": {"agree": 1, "disagree": 0}, "mean_difference": 0.65, "mean_absolute_difference_as_percent_of_the_mean_size": 2.4, "mean_absolute_difference_in_changes_between_members_as_percent_of_their_mean_size": 0.9}, "r²SCAN-D4 against ωB97M-V": {"on_each_member's_sign": {"agree": 1, "disagree": 0, "too_close_to_tell": 1}, "on_each_pair's_order": {"agree": 1, "disagree": 0}, "mean_difference": 0.55, "mean_absolute_difference_as_percent_of_the_mean_size": 8.9, "mean_absolute_difference_in_changes_between_members_as_percent_of_their_mean_size": 8.9}, "LC-ωPBE-D3(BJ) against ωB97M-V": {"on_each_member's_sign": {"agree": 1, "disagree": 0, "too_close_to_tell": 1}, "on_each_pair's_order": {"agree": 1, "disagree": 0}, "mean_difference": 0.5, "mean_absolute_difference_as_percent_of_the_mean_size": 4.7, "mean_absolute_difference_in_changes_between_members_as_percent_of_their_mean_size": 4.7}, "CCSD(T) against ωB97M-V": {"on_each_member's_sign": {"agree": 1, "disagree": 0, "too_close_to_tell": 1}, "on_each_pair's_order": {"agree": 1, "disagree": 0}, "mean_difference": 1.35, "mean_absolute_difference_as_percent_of_the_mean_size": 4.9, "mean_absolute_difference_in_changes_between_members_as_percent_of_their_mean_size": 0.9}, "ωB97M-V in C-PCM against ωB97M-V": {"on_each_member's_sign": {"agree": 1, "disagree": 0, "too_close_to_tell": 1}, "on_each_pair's_order": {"agree": 1, "disagree": 0}, "mean_difference": 1.3, "mean_absolute_difference_as_percent_of_the_mean_size": 7.6, "mean_absolute_difference_in_changes_between_members_as_percent_of_their_mean_size": 7.6}}}]}